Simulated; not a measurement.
{"series": "O₂ molecules in amorphous In–Ga–Zn oxides with In:Ga = 3:1", "what_changes": "Zn's share of the cations, and the rate of cooling where the members' names differ in it", "about": "These values are gathered from the members' own records, and the series may have further members that aren't given here. A pair of members is compared in the methods that have both. The methods disagree on it if two put it in opposite orders, each by more than any stated margin, and it's otherwise too close to tell if one is within that margin. Signs are counted likewise. A percentage is null where the mean size is within the margin. Agreement between methods doesn't show that they're right.", "quantities": [{"quantity": "the mean over sites of the barrier of the lowest hop found at charge 0 (O₂ moves to another place), in eV", "methods_and_checks": ["Plane-wave PAW DFT in our DFT code, in periodic amorphous cells of about 72 metal atoms that a learned potential quenched and r²SCAN relaxed. r²SCAN found the structures, and the hybrids are single points there. DD-PBE0 has 1/ε∞ of exact exchange, and HISS is a double range-separated hybrid. Each site is an O that was chosen beside its cell's widest void. \"HSE06, relaxed\" is no single point, but has each structure converged again in HSE06. At each charge DFT relaxed starting structures about the site. Where a first round of those gave a form of the wanted sort, with an even number of electrons, a learned potential proposed more. The lowest form of that sort was taken, which needn't be the lowest in the cell. Where hops were searched, it then settled, step by step, into any lower minimum that it reaches with its charge kept, either over less than 0.2 eV or, if that minimum is no hop away, by a way no higher than its lowest hop. The film wasn't annealed about it. The two added O stay bonded: as a molecule at 0, a superoxide at −1 and a peroxide at −2. Unlike other even forms, the molecule was relaxed with spin, as a triplet, and has to keep at least 1.4 of its spin of 2 on its own atoms. Two separate added O may lie lower, and so may the charge −4, as two oxide ions. The first starts lay within about 3.5 Å of the chosen O, and were followed wherever they relaxed to. No dispersion correction was added, which would lower a molecule's energy in the film. Its turning and rattling are treated as harmonic vibrations, which is crude in a wide void. A hop moves the defect by over 1.5 Å, or changes which anions are bonded to each other. It keeps its charge all the way, and in r²SCAN has a barrier back of at least 0.15 eV. Ways on which the charge leaves for a band weren't aimed at, and don't count. A hop may only cross the void that it's in, and leaving that can take several times as much, so the lowest doesn't show how mobile it is. It starts beside its cell's widest void, so the barriers to leaving that are probably higher than those between narrower places. Only the triplet's moves to other voids were aimed at, and at most sites only to those in which the molecule has at least 1.6 of its spin. That shuts out narrow voids, and any where it shares its spin with the film's O. A way counts if it keeps 1.4 at every minimum, though it may have less at a saddle. Splitting, or bonding to the film's O as a singlet, may be easier. A hop's barrier is r²SCAN's highest saddle over the start, with no zero-point energy or correction for images. Where it has several, those within 0.1 eV of that one were tested too, and some lower ones, as where its prefactor is large. Its rate adds the waiting time over any of them that lengthens the wait by a quarter or more in some method. An untested one may still be the slowest. A rate is along that one way, and counts no time in any minimum but the start. A hop's end may fall further. A single hop may be undone, so these aren't the activation energies of diffusion. A hop is a site's lowest of its sort in r²SCAN, even where the defect would sooner ionise. A site has no value where none of that sort was converged, and may have none where its search suggests a lower one, so those that have one needn't be typical. Nor has it one in a method in which the hop is shallow, with a filled level at its start or a counted saddle over the conduction edge or within 0.3 eV of it. Of a site's hops that end with the same sort of bonds among anions, only the lowest counts, and none does where a lower way was left unjoined. Two sites that lead to one form and hop count once. The methods share their sites, so they can agree on a difference that is only the sites' scatter. At 14 sites of seven such defects in two compositions, r²SCAN's search was repeated with about twice the starts and paths. Two, of F and Cl in an O's place, found lower starts and hadn't ended. Of the others' 14 lowest barriers, eight stayed within 0.05 eV, and six fell, by 3 to 23%, so a lower hop is often missed. Converged again in cells four times as large, in r²SCAN at the lower cutoff, 13 barriers moved by 0.06 eV (root mean square; 4% of their mean), and one of them by about 20%. Another, which moves 26 atoms, didn't converge there. At the same structures, 94 r²SCAN barriers, none of them O₂'s, differed in VASP by 0.05 eV (root mean square; 4% of their mean), and the oxide ion's by 9%. Against the RPA at the same structures, 131 barriers of F, Cl, N₂ and the oxide ion differed by 8% in r²SCAN, 4% in HSE06, 5% in DD-PBE0 and 14% in HISS (root mean squares, over their mean of 1.3 eV). These defects' prefactors weren't tested, and nor was the harmonic approximation. We know of no measured barrier or rate that is surely this defect's, so these values are unchecked."], "members": [{"member": "In:Ga:Zn = 3:1:0, cooled at 10 K/ps", "note": "Over 5 of 8 sites, with a standard error of about 0.36. Those that have it needn't be typical. At 5 of them, in some method and with electrons at the conduction edge, the defect may sooner change its charge.", "r²SCAN": 1.12, "HSE06": 1.17, "DD-PBE0": 1.17, "HISS": 1.24}, {"member": "In:Ga:Zn = 3:1:2, cooled at 10 K/ps", "note": "Over 4 of 7 sites, with a standard error of about 0.54. Those that have it needn't be typical. At 4 of them, in some method and with electrons at the conduction edge, the defect may sooner change its charge.", "r²SCAN": 1.47, "HSE06": 1.5, "DD-PBE0": 1.5, "HISS": 1.56}], "agreement": {"margin": 0.77, "all methods": {"on_each_member's_sign": {"agree": 2, "disagree": 0}, "on_each_pair's_order": {"agree": 0, "disagree": 0, "too_close_to_tell": 1}}, "HSE06 against r²SCAN": {"on_each_member's_sign": {"agree": 2, "disagree": 0}, "on_each_pair's_order": {"agree": 0, "disagree": 0, "too_close_to_tell": 1}, "mean_difference": 0.04, "mean_absolute_difference_as_percent_of_the_mean_size": 3.1, "mean_absolute_difference_in_changes_between_members_as_percent_of_their_mean_size": null}, "DD-PBE0 against r²SCAN": {"on_each_member's_sign": {"agree": 2, "disagree": 0}, "on_each_pair's_order": {"agree": 0, "disagree": 0, "too_close_to_tell": 1}, "mean_difference": 0.04, "mean_absolute_difference_as_percent_of_the_mean_size": 3.1, "mean_absolute_difference_in_changes_between_members_as_percent_of_their_mean_size": null}, "HISS against r²SCAN": {"on_each_member's_sign": {"agree": 2, "disagree": 0}, "on_each_pair's_order": {"agree": 0, "disagree": 0, "too_close_to_tell": 1}, "mean_difference": 0.105, "mean_absolute_difference_as_percent_of_the_mean_size": 8.1, "mean_absolute_difference_in_changes_between_members_as_percent_of_their_mean_size": null}}}, {"quantity": "the mean over sites of the level (0/−2) from the conduction edge, in eV", "methods_and_checks": ["Plane-wave PAW DFT in our DFT code, in periodic amorphous cells of about 72 metal atoms that a learned potential quenched and r²SCAN relaxed. r²SCAN found the structures, and the hybrids are single points there. DD-PBE0 has 1/ε∞ of exact exchange, and HISS is a double range-separated hybrid. Each site is an O that was chosen beside its cell's widest void. \"HSE06, relaxed\" is no single point, but has each structure converged again in HSE06. At each charge DFT relaxed starting structures about the site. Where a first round of those gave a form of the wanted sort, with an even number of electrons, a learned potential proposed more. The lowest form of that sort was taken, which needn't be the lowest in the cell. Where hops were searched, it then settled, step by step, into any lower minimum that it reaches with its charge kept, either over less than 0.2 eV or, if that minimum is no hop away, by a way no higher than its lowest hop. The film wasn't annealed about it. The two added O stay bonded: as a molecule at 0, a superoxide at −1 and a peroxide at −2. Unlike other even forms, the molecule was relaxed with spin, as a triplet, and has to keep at least 1.4 of its spin of 2 on its own atoms. Two separate added O may lie lower, and so may the charge −4, as two oxide ions. The first starts lay within about 3.5 Å of the chosen O, and were followed wherever they relaxed to. No dispersion correction was added, which would lower a molecule's energy in the film. Its turning and rattling are treated as harmonic vibrations, which is crude in a wide void. A formation energy has the Fermi level at the same method's conduction edge, counts O from ½O₂ at rest, and has Kumagai and Oba's correction for a charge's images. A level (q/q′) is the Fermi level at which those charges' lowest forms tie. Unless they say otherwise, levels are counted from the same method's conduction edge in the perfect cell, with its atoms at rest, so a positive one is in the band. The valence edge is that cell's highest filled level, and a level under it means that the holes would rather be in the band. Two charges' forms may lie at different places, and what is calculated from both then includes the energy of that move. A site that has no such form, as one that traps nothing, has no value. Two sites that lead to one form count once. The methods share their sites, so they can agree on a difference that is only the sites' scatter. At 30 sites of ten such defects in three compositions, r²SCAN's search was repeated with up to twice the starts and other random shakes. Of their 55 forms, 51 kept their energy within 0.05 eV. The other four differed by 0.3 to 0.5 eV (20 to 35% of r²SCAN's mean gap), two each way, so a search can miss a lower form. In cells four times as large, relaxed again in r²SCAN at the lower cutoff and with no new search, 55 formation energies moved by 0.13 eV, and 39 levels by 0.12 (root mean squares; both about 9% of that gap). Those of charged added O, of two holes and of two trapped electrons moved by up to 0.5. At the same structures, 16 r²SCAN levels differed in VASP by 0.04 eV, and 47 formation energies by 0.08 (root mean squares; 3 and 6% of that gap). From each method's conduction edge, 27 two-electron levels of added O, and of N, F or Cl in an O's place, lay on average 0.60 eV higher in r²SCAN than in the RPA with G₀W₀'s edge, and 0.42 higher in HSE06 (20 and 14% of G₀W₀'s gap). DD-PBE0's and HISS's differed from the RPA's by 2 and 4% of it (root mean squares). No energy or level of this defect in an amorphous film was compared with a measurement, so those and their trends with composition are unchecked. We found no sound measured energy of a peroxide of In, Ga or Zn. In crystals, the enthalpies of making Li₂O₂, SrO₂ and BaO₂ from their metals' oxides and O₂ were compared with measured ones, at 298 K and with r²SCAN's harmonic modes. HSE06's were too high by 0.29 eV for each added O (a root mean square; 49% of their size), which misses our bar of 0.2 eV, DD-PBE0's by 49%, HISS's by 41% and r²SCAN's by 27%. HSE06's changes between metals were off by 17% of the measured changes, within our bar of 50%. HSE06's gap of amorphous InGaZnO₄ is 21% under measured ones, and DD-PBE0's and HISS's are 8 to 9% over."], "members": [{"member": "In:Ga:Zn = 3:1:0, cooled at 10 K/ps", "note": "Over 8 of 8 sites, with a standard error of about 0.08. Hops were searched at 8 sites, which lets a form settle lower.", "r²SCAN": -0.21, "HSE06": -0.4, "DD-PBE0": -0.72, "HISS": -0.9}, {"member": "In:Ga:Zn = 3:1:1, cooled at 10 K/ps", "note": "Over 8 of 8 sites, with a standard error of about 0.07. Hops were searched at 8 sites, which lets a form settle lower.", "r²SCAN": -0.07, "HSE06": -0.21, "DD-PBE0": -0.55, "HISS": -0.64, "HSE06, relaxed": -0.24}, {"member": "In:Ga:Zn = 3:1:2, cooled at 10 K/ps", "note": "Over 7 of 7 sites, with a standard error of about 0.13. Hops were searched at 6 sites, which lets a form settle lower.", "r²SCAN": -0.24, "HSE06": -0.44, "DD-PBE0": -0.78, "HISS": -0.91, "HSE06, relaxed": -0.47}], "agreement": {"margin": 0.18, "all methods": {"on_each_member's_sign": {"agree": 2, "disagree": 0, "too_close_to_tell": 1}, "on_each_pair's_order": {"agree": 0, "disagree": 0, "too_close_to_tell": 3}}, "HSE06 against r²SCAN": {"on_each_member's_sign": {"agree": 2, "disagree": 0, "too_close_to_tell": 1}, "on_each_pair's_order": {"agree": 0, "disagree": 0, "too_close_to_tell": 3}, "mean_difference": -0.177, "mean_absolute_difference_as_percent_of_the_mean_size": null, "mean_absolute_difference_in_changes_between_members_as_percent_of_their_mean_size": null}, "DD-PBE0 against r²SCAN": {"on_each_member's_sign": {"agree": 2, "disagree": 0, "too_close_to_tell": 1}, "on_each_pair's_order": {"agree": 0, "disagree": 0, "too_close_to_tell": 3}, "mean_difference": -0.51, "mean_absolute_difference_as_percent_of_the_mean_size": null, "mean_absolute_difference_in_changes_between_members_as_percent_of_their_mean_size": null}, "HISS against r²SCAN": {"on_each_member's_sign": {"agree": 2, "disagree": 0, "too_close_to_tell": 1}, "on_each_pair's_order": {"agree": 0, "disagree": 0, "too_close_to_tell": 3}, "mean_difference": -0.643, "mean_absolute_difference_as_percent_of_the_mean_size": null, "mean_absolute_difference_in_changes_between_members_as_percent_of_their_mean_size": null}, "HSE06, relaxed against r²SCAN": {"on_each_member's_sign": {"agree": 1, "disagree": 0, "too_close_to_tell": 1}, "on_each_pair's_order": {"agree": 0, "disagree": 0, "too_close_to_tell": 1}, "mean_difference": -0.2, "mean_absolute_difference_as_percent_of_the_mean_size": null, "mean_absolute_difference_in_changes_between_members_as_percent_of_their_mean_size": null}}}, {"quantity": "the mean over sites of the level (0/−1) from the conduction edge, in eV", "methods_and_checks": ["Plane-wave PAW DFT in our DFT code, in periodic amorphous cells of about 72 metal atoms that a learned potential quenched and r²SCAN relaxed. r²SCAN found the structures, and the hybrids are single points there. DD-PBE0 has 1/ε∞ of exact exchange, and HISS is a double range-separated hybrid. Each site is an O that was chosen beside its cell's widest void. \"HSE06, relaxed\" is no single point, but has each structure converged again in HSE06. At each charge DFT relaxed starting structures about the site. Where a first round of those gave a form of the wanted sort, with an even number of electrons, a learned potential proposed more. The lowest form of that sort was taken, which needn't be the lowest in the cell. Where hops were searched, it then settled, step by step, into any lower minimum that it reaches with its charge kept, either over less than 0.2 eV or, if that minimum is no hop away, by a way no higher than its lowest hop. The film wasn't annealed about it. The two added O stay bonded: as a molecule at 0, a superoxide at −1 and a peroxide at −2. Unlike other even forms, the molecule was relaxed with spin, as a triplet, and has to keep at least 1.4 of its spin of 2 on its own atoms. Two separate added O may lie lower, and so may the charge −4, as two oxide ions. The first starts lay within about 3.5 Å of the chosen O, and were followed wherever they relaxed to. No dispersion correction was added, which would lower a molecule's energy in the film. Its turning and rattling are treated as harmonic vibrations, which is crude in a wide void. A formation energy has the Fermi level at the same method's conduction edge, counts O from ½O₂ at rest, and has Kumagai and Oba's correction for a charge's images. A level (q/q′) is the Fermi level at which those charges' lowest forms tie. Unless they say otherwise, levels are counted from the same method's conduction edge in the perfect cell, with its atoms at rest, so a positive one is in the band. The valence edge is that cell's highest filled level, and a level under it means that the holes would rather be in the band. Two charges' forms may lie at different places, and what is calculated from both then includes the energy of that move. A site that has no such form, as one that traps nothing, has no value. Two sites that lead to one form count once. The methods share their sites, so they can agree on a difference that is only the sites' scatter. At 30 sites of ten such defects in three compositions, r²SCAN's search was repeated with up to twice the starts and other random shakes. Of their 55 forms, 51 kept their energy within 0.05 eV. The other four differed by 0.3 to 0.5 eV (20 to 35% of r²SCAN's mean gap), two each way, so a search can miss a lower form. In cells four times as large, relaxed again in r²SCAN at the lower cutoff and with no new search, 55 formation energies moved by 0.13 eV, and 39 levels by 0.12 (root mean squares; both about 9% of that gap). Those of charged added O, of two holes and of two trapped electrons moved by up to 0.5. At the same structures, 16 r²SCAN levels differed in VASP by 0.04 eV, and 47 formation energies by 0.08 (root mean squares; 3 and 6% of that gap). From each method's conduction edge, 27 two-electron levels of added O, and of N, F or Cl in an O's place, lay on average 0.60 eV higher in r²SCAN than in the RPA with G₀W₀'s edge, and 0.42 higher in HSE06 (20 and 14% of G₀W₀'s gap). DD-PBE0's and HISS's differed from the RPA's by 2 and 4% of it (root mean squares). No energy or level of this defect in an amorphous film was compared with a measurement, so those and their trends with composition are unchecked. We found no sound measured energy of a peroxide of In, Ga or Zn. In crystals, the enthalpies of making Li₂O₂, SrO₂ and BaO₂ from their metals' oxides and O₂ were compared with measured ones, at 298 K and with r²SCAN's harmonic modes. HSE06's were too high by 0.29 eV for each added O (a root mean square; 49% of their size), which misses our bar of 0.2 eV, DD-PBE0's by 49%, HISS's by 41% and r²SCAN's by 27%. HSE06's changes between metals were off by 17% of the measured changes, within our bar of 50%. HSE06's gap of amorphous InGaZnO₄ is 21% under measured ones, and DD-PBE0's and HISS's are 8 to 9% over."], "members": [{"member": "In:Ga:Zn = 3:1:0, cooled at 10 K/ps", "note": "Over 7 of 8 sites, with a standard error of about 0.15. Hops were searched at 8 sites, which lets a form settle lower.", "r²SCAN": -0.34, "HSE06": -0.58, "DD-PBE0": -0.91, "HISS": -1.15, "HSE06, relaxed": -0.6}, {"member": "In:Ga:Zn = 3:1:1, cooled at 10 K/ps", "note": "Over 8 of 8 sites, with a standard error of about 0.10. Hops were searched at 8 sites, which lets a form settle lower.", "r²SCAN": -0.15, "HSE06": -0.31, "DD-PBE0": -0.66, "HISS": -0.79, "HSE06, relaxed": -0.35}, {"member": "In:Ga:Zn = 3:1:2, cooled at 10 K/ps", "note": "Over 6 of 7 sites, with a standard error of about 0.18. Hops were searched at 6 sites, which lets a form settle lower.", "r²SCAN": -0.26, "HSE06": -0.46, "DD-PBE0": -0.81, "HISS": -0.93, "HSE06, relaxed": -0.49}], "agreement": {"margin": 0.25, "all methods": {"on_each_member's_sign": {"agree": 2, "disagree": 0, "too_close_to_tell": 1}, "on_each_pair's_order": {"agree": 0, "disagree": 0, "too_close_to_tell": 3}}, "HSE06 against r²SCAN": {"on_each_member's_sign": {"agree": 2, "disagree": 0, "too_close_to_tell": 1}, "on_each_pair's_order": {"agree": 0, "disagree": 0, "too_close_to_tell": 3}, "mean_difference": -0.2, "mean_absolute_difference_as_percent_of_the_mean_size": null, "mean_absolute_difference_in_changes_between_members_as_percent_of_their_mean_size": null}, "DD-PBE0 against r²SCAN": {"on_each_member's_sign": {"agree": 2, "disagree": 0, "too_close_to_tell": 1}, "on_each_pair's_order": {"agree": 0, "disagree": 0, "too_close_to_tell": 3}, "mean_difference": -0.543, "mean_absolute_difference_as_percent_of_the_mean_size": null, "mean_absolute_difference_in_changes_between_members_as_percent_of_their_mean_size": null}, "HISS against r²SCAN": {"on_each_member's_sign": {"agree": 2, "disagree": 0, "too_close_to_tell": 1}, "on_each_pair's_order": {"agree": 0, "disagree": 0, "too_close_to_tell": 3}, "mean_difference": -0.707, "mean_absolute_difference_as_percent_of_the_mean_size": null, "mean_absolute_difference_in_changes_between_members_as_percent_of_their_mean_size": null}, "HSE06, relaxed against r²SCAN": {"on_each_member's_sign": {"agree": 2, "disagree": 0, "too_close_to_tell": 1}, "on_each_pair's_order": {"agree": 0, "disagree": 0, "too_close_to_tell": 3}, "mean_difference": -0.23, "mean_absolute_difference_as_percent_of_the_mean_size": null, "mean_absolute_difference_in_changes_between_members_as_percent_of_their_mean_size": null}}}, {"quantity": "the mean over sites of the level (−1/−2) from the conduction edge, in eV", "methods_and_checks": ["Plane-wave PAW DFT in our DFT code, in periodic amorphous cells of about 72 metal atoms that a learned potential quenched and r²SCAN relaxed. r²SCAN found the structures, and the hybrids are single points there. DD-PBE0 has 1/ε∞ of exact exchange, and HISS is a double range-separated hybrid. Each site is an O that was chosen beside its cell's widest void. \"HSE06, relaxed\" is no single point, but has each structure converged again in HSE06. At each charge DFT relaxed starting structures about the site. Where a first round of those gave a form of the wanted sort, with an even number of electrons, a learned potential proposed more. The lowest form of that sort was taken, which needn't be the lowest in the cell. Where hops were searched, it then settled, step by step, into any lower minimum that it reaches with its charge kept, either over less than 0.2 eV or, if that minimum is no hop away, by a way no higher than its lowest hop. The film wasn't annealed about it. The two added O stay bonded: as a molecule at 0, a superoxide at −1 and a peroxide at −2. Unlike other even forms, the molecule was relaxed with spin, as a triplet, and has to keep at least 1.4 of its spin of 2 on its own atoms. Two separate added O may lie lower, and so may the charge −4, as two oxide ions. The first starts lay within about 3.5 Å of the chosen O, and were followed wherever they relaxed to. No dispersion correction was added, which would lower a molecule's energy in the film. Its turning and rattling are treated as harmonic vibrations, which is crude in a wide void. A formation energy has the Fermi level at the same method's conduction edge, counts O from ½O₂ at rest, and has Kumagai and Oba's correction for a charge's images. A level (q/q′) is the Fermi level at which those charges' lowest forms tie. Unless they say otherwise, levels are counted from the same method's conduction edge in the perfect cell, with its atoms at rest, so a positive one is in the band. The valence edge is that cell's highest filled level, and a level under it means that the holes would rather be in the band. Two charges' forms may lie at different places, and what is calculated from both then includes the energy of that move. A site that has no such form, as one that traps nothing, has no value. Two sites that lead to one form count once. The methods share their sites, so they can agree on a difference that is only the sites' scatter. At 30 sites of ten such defects in three compositions, r²SCAN's search was repeated with up to twice the starts and other random shakes. Of their 55 forms, 51 kept their energy within 0.05 eV. The other four differed by 0.3 to 0.5 eV (20 to 35% of r²SCAN's mean gap), two each way, so a search can miss a lower form. In cells four times as large, relaxed again in r²SCAN at the lower cutoff and with no new search, 55 formation energies moved by 0.13 eV, and 39 levels by 0.12 (root mean squares; both about 9% of that gap). Those of charged added O, of two holes and of two trapped electrons moved by up to 0.5. At the same structures, 16 r²SCAN levels differed in VASP by 0.04 eV, and 47 formation energies by 0.08 (root mean squares; 3 and 6% of that gap). From each method's conduction edge, 27 two-electron levels of added O, and of N, F or Cl in an O's place, lay on average 0.60 eV higher in r²SCAN than in the RPA with G₀W₀'s edge, and 0.42 higher in HSE06 (20 and 14% of G₀W₀'s gap). DD-PBE0's and HISS's differed from the RPA's by 2 and 4% of it (root mean squares). No energy or level of this defect in an amorphous film was compared with a measurement, so those and their trends with composition are unchecked. We found no sound measured energy of a peroxide of In, Ga or Zn. In crystals, the enthalpies of making Li₂O₂, SrO₂ and BaO₂ from their metals' oxides and O₂ were compared with measured ones, at 298 K and with r²SCAN's harmonic modes. HSE06's were too high by 0.29 eV for each added O (a root mean square; 49% of their size), which misses our bar of 0.2 eV, DD-PBE0's by 49%, HISS's by 41% and r²SCAN's by 27%. HSE06's changes between metals were off by 17% of the measured changes, within our bar of 50%. HSE06's gap of amorphous InGaZnO₄ is 21% under measured ones, and DD-PBE0's and HISS's are 8 to 9% over."], "members": [{"member": "In:Ga:Zn = 3:1:0, cooled at 10 K/ps", "note": "Over 7 of 8 sites, with a standard error of about 0.08. Hops were searched at 8 sites, which lets a form settle lower.", "r²SCAN": -0.08, "HSE06": -0.23, "DD-PBE0": -0.55, "HISS": -0.69, "HSE06, relaxed": -0.26}, {"member": "In:Ga:Zn = 3:1:1, cooled at 10 K/ps", "note": "Over 8 of 8 sites, with a standard error of about 0.09. Hops were searched at 8 sites, which lets a form settle lower.", "r²SCAN": 0.01, "HSE06": -0.1, "DD-PBE0": -0.44, "HISS": -0.5, "HSE06, relaxed": -0.14}, {"member": "In:Ga:Zn = 3:1:2, cooled at 10 K/ps", "note": "Over 6 of 7 sites, with a standard error of about 0.16. Hops were searched at 6 sites, which lets a form settle lower.", "r²SCAN": -0.15, "HSE06": -0.32, "DD-PBE0": -0.66, "HISS": -0.78, "HSE06, relaxed": -0.36}], "agreement": {"margin": 0.23, "all methods": {"on_each_member's_sign": {"agree": 0, "disagree": 0, "too_close_to_tell": 3}, "on_each_pair's_order": {"agree": 0, "disagree": 0, "too_close_to_tell": 3}}, "HSE06 against r²SCAN": {"on_each_member's_sign": {"agree": 0, "disagree": 0, "too_close_to_tell": 3}, "on_each_pair's_order": {"agree": 0, "disagree": 0, "too_close_to_tell": 3}, "mean_difference": -0.143, "mean_absolute_difference_as_percent_of_the_mean_size": null, "mean_absolute_difference_in_changes_between_members_as_percent_of_their_mean_size": null}, "DD-PBE0 against r²SCAN": {"on_each_member's_sign": {"agree": 0, "disagree": 0, "too_close_to_tell": 3}, "on_each_pair's_order": {"agree": 0, "disagree": 0, "too_close_to_tell": 3}, "mean_difference": -0.477, "mean_absolute_difference_as_percent_of_the_mean_size": null, "mean_absolute_difference_in_changes_between_members_as_percent_of_their_mean_size": null}, "HISS against r²SCAN": {"on_each_member's_sign": {"agree": 0, "disagree": 0, "too_close_to_tell": 3}, "on_each_pair's_order": {"agree": 0, "disagree": 0, "too_close_to_tell": 3}, "mean_difference": -0.583, "mean_absolute_difference_as_percent_of_the_mean_size": null, "mean_absolute_difference_in_changes_between_members_as_percent_of_their_mean_size": null}, "HSE06, relaxed against r²SCAN": {"on_each_member's_sign": {"agree": 0, "disagree": 0, "too_close_to_tell": 3}, "on_each_pair's_order": {"agree": 0, "disagree": 0, "too_close_to_tell": 3}, "mean_difference": -0.18, "mean_absolute_difference_as_percent_of_the_mean_size": null, "mean_absolute_difference_in_changes_between_members_as_percent_of_their_mean_size": null}}}, {"quantity": "the mean over sites of the correlation energy U, which is the second electron's level less the first's, in eV", "methods_and_checks": ["Plane-wave PAW DFT in our DFT code, in periodic amorphous cells of about 72 metal atoms that a learned potential quenched and r²SCAN relaxed. r²SCAN found the structures, and the hybrids are single points there. DD-PBE0 has 1/ε∞ of exact exchange, and HISS is a double range-separated hybrid. Each site is an O that was chosen beside its cell's widest void. \"HSE06, relaxed\" is no single point, but has each structure converged again in HSE06. At each charge DFT relaxed starting structures about the site. Where a first round of those gave a form of the wanted sort, with an even number of electrons, a learned potential proposed more. The lowest form of that sort was taken, which needn't be the lowest in the cell. Where hops were searched, it then settled, step by step, into any lower minimum that it reaches with its charge kept, either over less than 0.2 eV or, if that minimum is no hop away, by a way no higher than its lowest hop. The film wasn't annealed about it. The two added O stay bonded: as a molecule at 0, a superoxide at −1 and a peroxide at −2. Unlike other even forms, the molecule was relaxed with spin, as a triplet, and has to keep at least 1.4 of its spin of 2 on its own atoms. Two separate added O may lie lower, and so may the charge −4, as two oxide ions. The first starts lay within about 3.5 Å of the chosen O, and were followed wherever they relaxed to. No dispersion correction was added, which would lower a molecule's energy in the film. Its turning and rattling are treated as harmonic vibrations, which is crude in a wide void. A formation energy has the Fermi level at the same method's conduction edge, counts O from ½O₂ at rest, and has Kumagai and Oba's correction for a charge's images. A level (q/q′) is the Fermi level at which those charges' lowest forms tie. Unless they say otherwise, levels are counted from the same method's conduction edge in the perfect cell, with its atoms at rest, so a positive one is in the band. The valence edge is that cell's highest filled level, and a level under it means that the holes would rather be in the band. Two charges' forms may lie at different places, and what is calculated from both then includes the energy of that move. A site that has no such form, as one that traps nothing, has no value. Two sites that lead to one form count once. The methods share their sites, so they can agree on a difference that is only the sites' scatter. At 30 sites of ten such defects in three compositions, r²SCAN's search was repeated with up to twice the starts and other random shakes. Of their 55 forms, 51 kept their energy within 0.05 eV. The other four differed by 0.3 to 0.5 eV (20 to 35% of r²SCAN's mean gap), two each way, so a search can miss a lower form. In cells four times as large, relaxed again in r²SCAN at the lower cutoff and with no new search, 55 formation energies moved by 0.13 eV, and 39 levels by 0.12 (root mean squares; both about 9% of that gap). Those of charged added O, of two holes and of two trapped electrons moved by up to 0.5. At the same structures, 16 r²SCAN levels differed in VASP by 0.04 eV, and 47 formation energies by 0.08 (root mean squares; 3 and 6% of that gap). From each method's conduction edge, 27 two-electron levels of added O, and of N, F or Cl in an O's place, lay on average 0.60 eV higher in r²SCAN than in the RPA with G₀W₀'s edge, and 0.42 higher in HSE06 (20 and 14% of G₀W₀'s gap). DD-PBE0's and HISS's differed from the RPA's by 2 and 4% of it (root mean squares). No energy or level of this defect in an amorphous film was compared with a measurement, so those and their trends with composition are unchecked. We found no sound measured energy of a peroxide of In, Ga or Zn. In crystals, the enthalpies of making Li₂O₂, SrO₂ and BaO₂ from their metals' oxides and O₂ were compared with measured ones, at 298 K and with r²SCAN's harmonic modes. HSE06's were too high by 0.29 eV for each added O (a root mean square; 49% of their size), which misses our bar of 0.2 eV, DD-PBE0's by 49%, HISS's by 41% and r²SCAN's by 27%. HSE06's changes between metals were off by 17% of the measured changes, within our bar of 50%. HSE06's gap of amorphous InGaZnO₄ is 21% under measured ones, and DD-PBE0's and HISS's are 8 to 9% over."], "members": [{"member": "In:Ga:Zn = 3:1:0, cooled at 10 K/ps", "note": "Over 8 of 8 sites, with a standard error of about 0.14. Hops were searched at 8 sites, which lets a form settle lower.", "r²SCAN": 0.21, "HSE06": 0.32, "DD-PBE0": 0.33, "HISS": 0.44}, {"member": "In:Ga:Zn = 3:1:1, cooled at 10 K/ps", "note": "Over 8 of 8 sites, with a standard error of about 0.13. Hops were searched at 8 sites, which lets a form settle lower.", "r²SCAN": 0.15, "HSE06": 0.21, "DD-PBE0": 0.22, "HISS": 0.28, "HSE06, relaxed": 0.21}, {"member": "In:Ga:Zn = 3:1:2, cooled at 10 K/ps", "note": "Over 6 of 7 sites, with a standard error of about 0.19. Hops were searched at 6 sites, which lets a form settle lower.", "r²SCAN": 0.11, "HSE06": 0.14, "DD-PBE0": 0.15, "HISS": 0.15, "HSE06, relaxed": 0.13}], "agreement": {"margin": 0.27, "all methods": {"on_each_member's_sign": {"agree": 0, "disagree": 0, "too_close_to_tell": 3}, "on_each_pair's_order": {"agree": 0, "disagree": 0, "too_close_to_tell": 3}}, "HSE06 against r²SCAN": {"on_each_member's_sign": {"agree": 0, "disagree": 0, "too_close_to_tell": 3}, "on_each_pair's_order": {"agree": 0, "disagree": 0, "too_close_to_tell": 3}, "mean_difference": 0.0667, "mean_absolute_difference_as_percent_of_the_mean_size": null, "mean_absolute_difference_in_changes_between_members_as_percent_of_their_mean_size": null}, "DD-PBE0 against r²SCAN": {"on_each_member's_sign": {"agree": 0, "disagree": 0, "too_close_to_tell": 3}, "on_each_pair's_order": {"agree": 0, "disagree": 0, "too_close_to_tell": 3}, "mean_difference": 0.0767, "mean_absolute_difference_as_percent_of_the_mean_size": null, "mean_absolute_difference_in_changes_between_members_as_percent_of_their_mean_size": null}, "HISS against r²SCAN": {"on_each_member's_sign": {"agree": 0, "disagree": 0, "too_close_to_tell": 3}, "on_each_pair's_order": {"agree": 0, "disagree": 0, "too_close_to_tell": 3}, "mean_difference": 0.133, "mean_absolute_difference_as_percent_of_the_mean_size": null, "mean_absolute_difference_in_changes_between_members_as_percent_of_their_mean_size": null}, "HSE06, relaxed against r²SCAN": {"on_each_member's_sign": {"agree": 0, "disagree": 0, "too_close_to_tell": 2}, "on_each_pair's_order": {"agree": 0, "disagree": 0, "too_close_to_tell": 1}, "mean_difference": 0.04, "mean_absolute_difference_as_percent_of_the_mean_size": null, "mean_absolute_difference_in_changes_between_members_as_percent_of_their_mean_size": null}}}, {"quantity": "the mean over sites of the formation energy at charge 0, in eV", "methods_and_checks": ["Plane-wave PAW DFT in our DFT code, in periodic amorphous cells of about 72 metal atoms that a learned potential quenched and r²SCAN relaxed. r²SCAN found the structures, and the hybrids are single points there. DD-PBE0 has 1/ε∞ of exact exchange, and HISS is a double range-separated hybrid. Each site is an O that was chosen beside its cell's widest void. \"HSE06, relaxed\" is no single point, but has each structure converged again in HSE06. At each charge DFT relaxed starting structures about the site. Where a first round of those gave a form of the wanted sort, with an even number of electrons, a learned potential proposed more. The lowest form of that sort was taken, which needn't be the lowest in the cell. Where hops were searched, it then settled, step by step, into any lower minimum that it reaches with its charge kept, either over less than 0.2 eV or, if that minimum is no hop away, by a way no higher than its lowest hop. The film wasn't annealed about it. The two added O stay bonded: as a molecule at 0, a superoxide at −1 and a peroxide at −2. Unlike other even forms, the molecule was relaxed with spin, as a triplet, and has to keep at least 1.4 of its spin of 2 on its own atoms. Two separate added O may lie lower, and so may the charge −4, as two oxide ions. The first starts lay within about 3.5 Å of the chosen O, and were followed wherever they relaxed to. No dispersion correction was added, which would lower a molecule's energy in the film. Its turning and rattling are treated as harmonic vibrations, which is crude in a wide void. A formation energy has the Fermi level at the same method's conduction edge, counts O from ½O₂ at rest, and has Kumagai and Oba's correction for a charge's images. A level (q/q′) is the Fermi level at which those charges' lowest forms tie. Unless they say otherwise, levels are counted from the same method's conduction edge in the perfect cell, with its atoms at rest, so a positive one is in the band. The valence edge is that cell's highest filled level, and a level under it means that the holes would rather be in the band. Two charges' forms may lie at different places, and what is calculated from both then includes the energy of that move. A site that has no such form, as one that traps nothing, has no value. Two sites that lead to one form count once. The methods share their sites, so they can agree on a difference that is only the sites' scatter. At 30 sites of ten such defects in three compositions, r²SCAN's search was repeated with up to twice the starts and other random shakes. Of their 55 forms, 51 kept their energy within 0.05 eV. The other four differed by 0.3 to 0.5 eV (20 to 35% of r²SCAN's mean gap), two each way, so a search can miss a lower form. In cells four times as large, relaxed again in r²SCAN at the lower cutoff and with no new search, 55 formation energies moved by 0.13 eV, and 39 levels by 0.12 (root mean squares; both about 9% of that gap). Those of charged added O, of two holes and of two trapped electrons moved by up to 0.5. At the same structures, 16 r²SCAN levels differed in VASP by 0.04 eV, and 47 formation energies by 0.08 (root mean squares; 3 and 6% of that gap). From each method's conduction edge, 27 two-electron levels of added O, and of N, F or Cl in an O's place, lay on average 0.60 eV higher in r²SCAN than in the RPA with G₀W₀'s edge, and 0.42 higher in HSE06 (20 and 14% of G₀W₀'s gap). DD-PBE0's and HISS's differed from the RPA's by 2 and 4% of it (root mean squares). No energy or level of this defect in an amorphous film was compared with a measurement, so those and their trends with composition are unchecked. We found no sound measured energy of a peroxide of In, Ga or Zn. In crystals, the enthalpies of making Li₂O₂, SrO₂ and BaO₂ from their metals' oxides and O₂ were compared with measured ones, at 298 K and with r²SCAN's harmonic modes. HSE06's were too high by 0.29 eV for each added O (a root mean square; 49% of their size), which misses our bar of 0.2 eV, DD-PBE0's by 49%, HISS's by 41% and r²SCAN's by 27%. HSE06's changes between metals were off by 17% of the measured changes, within our bar of 50%. HSE06's gap of amorphous InGaZnO₄ is 21% under measured ones, and DD-PBE0's and HISS's are 8 to 9% over."], "members": [{"member": "In:Ga:Zn = 3:1:0, cooled at 10 K/ps", "note": "Over 7 of 8 sites, with a standard error of about 0.09. Hops were searched at 8 sites, which lets a form settle lower.", "r²SCAN": 1.02, "HSE06": 1.51, "DD-PBE0": 1.49, "HISS": 1.43, "HSE06, relaxed": 1.47}, {"member": "In:Ga:Zn = 3:1:1, cooled at 10 K/ps", "note": "Over 8 of 8 sites, with a standard error of about 0.11. Hops were searched at 8 sites, which lets a form settle lower.", "r²SCAN": 0.53, "HSE06": 0.96, "DD-PBE0": 0.94, "HISS": 0.87, "HSE06, relaxed": 0.95}, {"member": "In:Ga:Zn = 3:1:2, cooled at 10 K/ps", "note": "Over 7 of 7 sites, with a standard error of about 0.24. Hops were searched at 6 sites, which lets a form settle lower.", "r²SCAN": 0.76, "HSE06": 1.25, "DD-PBE0": 1.24, "HISS": 1.19, "HSE06, relaxed": 1.23}], "agreement": {"margin": 0.34, "all methods": {"on_each_member's_sign": {"agree": 3, "disagree": 0}, "on_each_pair's_order": {"agree": 1, "disagree": 0, "too_close_to_tell": 2}}, "HSE06 against r²SCAN": {"on_each_member's_sign": {"agree": 3, "disagree": 0}, "on_each_pair's_order": {"agree": 1, "disagree": 0, "too_close_to_tell": 2}, "mean_difference": 0.47, "mean_absolute_difference_as_percent_of_the_mean_size": 61.0, "mean_absolute_difference_in_changes_between_members_as_percent_of_their_mean_size": null}, "DD-PBE0 against r²SCAN": {"on_each_member's_sign": {"agree": 3, "disagree": 0}, "on_each_pair's_order": {"agree": 1, "disagree": 0, "too_close_to_tell": 2}, "mean_difference": 0.453, "mean_absolute_difference_as_percent_of_the_mean_size": 58.9, "mean_absolute_difference_in_changes_between_members_as_percent_of_their_mean_size": null}, "HISS against r²SCAN": {"on_each_member's_sign": {"agree": 3, "disagree": 0}, "on_each_pair's_order": {"agree": 1, "disagree": 0, "too_close_to_tell": 2}, "mean_difference": 0.393, "mean_absolute_difference_as_percent_of_the_mean_size": 51.1, "mean_absolute_difference_in_changes_between_members_as_percent_of_their_mean_size": null}, "HSE06, relaxed against r²SCAN": {"on_each_member's_sign": {"agree": 3, "disagree": 0}, "on_each_pair's_order": {"agree": 1, "disagree": 0, "too_close_to_tell": 2}, "mean_difference": 0.447, "mean_absolute_difference_as_percent_of_the_mean_size": 58.0, "mean_absolute_difference_in_changes_between_members_as_percent_of_their_mean_size": null}}}, {"quantity": "the mean over sites of the formation energy at charge −1, in eV", "methods_and_checks": ["Plane-wave PAW DFT in our DFT code, in periodic amorphous cells of about 72 metal atoms that a learned potential quenched and r²SCAN relaxed. r²SCAN found the structures, and the hybrids are single points there. DD-PBE0 has 1/ε∞ of exact exchange, and HISS is a double range-separated hybrid. Each site is an O that was chosen beside its cell's widest void. \"HSE06, relaxed\" is no single point, but has each structure converged again in HSE06. At each charge DFT relaxed starting structures about the site. Where a first round of those gave a form of the wanted sort, with an even number of electrons, a learned potential proposed more. The lowest form of that sort was taken, which needn't be the lowest in the cell. Where hops were searched, it then settled, step by step, into any lower minimum that it reaches with its charge kept, either over less than 0.2 eV or, if that minimum is no hop away, by a way no higher than its lowest hop. The film wasn't annealed about it. The two added O stay bonded: as a molecule at 0, a superoxide at −1 and a peroxide at −2. Unlike other even forms, the molecule was relaxed with spin, as a triplet, and has to keep at least 1.4 of its spin of 2 on its own atoms. Two separate added O may lie lower, and so may the charge −4, as two oxide ions. The first starts lay within about 3.5 Å of the chosen O, and were followed wherever they relaxed to. No dispersion correction was added, which would lower a molecule's energy in the film. Its turning and rattling are treated as harmonic vibrations, which is crude in a wide void. A formation energy has the Fermi level at the same method's conduction edge, counts O from ½O₂ at rest, and has Kumagai and Oba's correction for a charge's images. A level (q/q′) is the Fermi level at which those charges' lowest forms tie. Unless they say otherwise, levels are counted from the same method's conduction edge in the perfect cell, with its atoms at rest, so a positive one is in the band. The valence edge is that cell's highest filled level, and a level under it means that the holes would rather be in the band. Two charges' forms may lie at different places, and what is calculated from both then includes the energy of that move. A site that has no such form, as one that traps nothing, has no value. Two sites that lead to one form count once. The methods share their sites, so they can agree on a difference that is only the sites' scatter. At 30 sites of ten such defects in three compositions, r²SCAN's search was repeated with up to twice the starts and other random shakes. Of their 55 forms, 51 kept their energy within 0.05 eV. The other four differed by 0.3 to 0.5 eV (20 to 35% of r²SCAN's mean gap), two each way, so a search can miss a lower form. In cells four times as large, relaxed again in r²SCAN at the lower cutoff and with no new search, 55 formation energies moved by 0.13 eV, and 39 levels by 0.12 (root mean squares; both about 9% of that gap). Those of charged added O, of two holes and of two trapped electrons moved by up to 0.5. At the same structures, 16 r²SCAN levels differed in VASP by 0.04 eV, and 47 formation energies by 0.08 (root mean squares; 3 and 6% of that gap). From each method's conduction edge, 27 two-electron levels of added O, and of N, F or Cl in an O's place, lay on average 0.60 eV higher in r²SCAN than in the RPA with G₀W₀'s edge, and 0.42 higher in HSE06 (20 and 14% of G₀W₀'s gap). DD-PBE0's and HISS's differed from the RPA's by 2 and 4% of it (root mean squares). No energy or level of this defect in an amorphous film was compared with a measurement, so those and their trends with composition are unchecked. We found no sound measured energy of a peroxide of In, Ga or Zn. In crystals, the enthalpies of making Li₂O₂, SrO₂ and BaO₂ from their metals' oxides and O₂ were compared with measured ones, at 298 K and with r²SCAN's harmonic modes. HSE06's were too high by 0.29 eV for each added O (a root mean square; 49% of their size), which misses our bar of 0.2 eV, DD-PBE0's by 49%, HISS's by 41% and r²SCAN's by 27%. HSE06's changes between metals were off by 17% of the measured changes, within our bar of 50%. HSE06's gap of amorphous InGaZnO₄ is 21% under measured ones, and DD-PBE0's and HISS's are 8 to 9% over."], "members": [{"member": "In:Ga:Zn = 3:1:0, cooled at 10 K/ps", "note": "Over 8 of 8 sites, with a standard error of about 0.11. Hops were searched at 8 sites, which lets a form settle lower.", "r²SCAN": 0.69, "HSE06": 0.94, "DD-PBE0": 0.59, "HISS": 0.31, "HSE06, relaxed": 0.89}, {"member": "In:Ga:Zn = 3:1:1, cooled at 10 K/ps", "note": "Over 8 of 8 sites, with a standard error of about 0.12. Hops were searched at 8 sites, which lets a form settle lower.", "r²SCAN": 0.38, "HSE06": 0.64, "DD-PBE0": 0.28, "HISS": 0.08, "HSE06, relaxed": 0.6}, {"member": "In:Ga:Zn = 3:1:2, cooled at 10 K/ps", "note": "Over 6 of 7 sites, with a standard error of about 0.12. Hops were searched at 6 sites, which lets a form settle lower.", "r²SCAN": 0.41, "HSE06": 0.68, "DD-PBE0": 0.32, "HISS": 0.14, "HSE06, relaxed": 0.64}], "agreement": {"margin": 0.18, "all methods": {"on_each_member's_sign": {"agree": 1, "disagree": 0, "too_close_to_tell": 2}, "on_each_pair's_order": {"agree": 1, "disagree": 0, "too_close_to_tell": 2}}, "HSE06 against r²SCAN": {"on_each_member's_sign": {"agree": 3, "disagree": 0}, "on_each_pair's_order": {"agree": 2, "disagree": 0, "too_close_to_tell": 1}, "mean_difference": 0.26, "mean_absolute_difference_as_percent_of_the_mean_size": 52.7, "mean_absolute_difference_in_changes_between_members_as_percent_of_their_mean_size": 6.5}, "DD-PBE0 against r²SCAN": {"on_each_member's_sign": {"agree": 3, "disagree": 0}, "on_each_pair's_order": {"agree": 2, "disagree": 0, "too_close_to_tell": 1}, "mean_difference": -0.0967, "mean_absolute_difference_as_percent_of_the_mean_size": 19.6, "mean_absolute_difference_in_changes_between_members_as_percent_of_their_mean_size": 3.2}, "HISS against r²SCAN": {"on_each_member's_sign": {"agree": 1, "disagree": 0, "too_close_to_tell": 2}, "on_each_pair's_order": {"agree": 1, "disagree": 0, "too_close_to_tell": 2}, "mean_difference": -0.317, "mean_absolute_difference_as_percent_of_the_mean_size": 64.2, "mean_absolute_difference_in_changes_between_members_as_percent_of_their_mean_size": 35.5}, "HSE06, relaxed against r²SCAN": {"on_each_member's_sign": {"agree": 3, "disagree": 0}, "on_each_pair's_order": {"agree": 2, "disagree": 0, "too_close_to_tell": 1}, "mean_difference": 0.217, "mean_absolute_difference_as_percent_of_the_mean_size": 43.9, "mean_absolute_difference_in_changes_between_members_as_percent_of_their_mean_size": 9.7}}}, {"quantity": "the mean over sites of the formation energy at charge −2, in eV", "methods_and_checks": ["Plane-wave PAW DFT in our DFT code, in periodic amorphous cells of about 72 metal atoms that a learned potential quenched and r²SCAN relaxed. r²SCAN found the structures, and the hybrids are single points there. DD-PBE0 has 1/ε∞ of exact exchange, and HISS is a double range-separated hybrid. Each site is an O that was chosen beside its cell's widest void. \"HSE06, relaxed\" is no single point, but has each structure converged again in HSE06. At each charge DFT relaxed starting structures about the site. Where a first round of those gave a form of the wanted sort, with an even number of electrons, a learned potential proposed more. The lowest form of that sort was taken, which needn't be the lowest in the cell. Where hops were searched, it then settled, step by step, into any lower minimum that it reaches with its charge kept, either over less than 0.2 eV or, if that minimum is no hop away, by a way no higher than its lowest hop. The film wasn't annealed about it. The two added O stay bonded: as a molecule at 0, a superoxide at −1 and a peroxide at −2. Unlike other even forms, the molecule was relaxed with spin, as a triplet, and has to keep at least 1.4 of its spin of 2 on its own atoms. Two separate added O may lie lower, and so may the charge −4, as two oxide ions. The first starts lay within about 3.5 Å of the chosen O, and were followed wherever they relaxed to. No dispersion correction was added, which would lower a molecule's energy in the film. Its turning and rattling are treated as harmonic vibrations, which is crude in a wide void. A formation energy has the Fermi level at the same method's conduction edge, counts O from ½O₂ at rest, and has Kumagai and Oba's correction for a charge's images. A level (q/q′) is the Fermi level at which those charges' lowest forms tie. Unless they say otherwise, levels are counted from the same method's conduction edge in the perfect cell, with its atoms at rest, so a positive one is in the band. The valence edge is that cell's highest filled level, and a level under it means that the holes would rather be in the band. Two charges' forms may lie at different places, and what is calculated from both then includes the energy of that move. A site that has no such form, as one that traps nothing, has no value. Two sites that lead to one form count once. The methods share their sites, so they can agree on a difference that is only the sites' scatter. At 30 sites of ten such defects in three compositions, r²SCAN's search was repeated with up to twice the starts and other random shakes. Of their 55 forms, 51 kept their energy within 0.05 eV. The other four differed by 0.3 to 0.5 eV (20 to 35% of r²SCAN's mean gap), two each way, so a search can miss a lower form. In cells four times as large, relaxed again in r²SCAN at the lower cutoff and with no new search, 55 formation energies moved by 0.13 eV, and 39 levels by 0.12 (root mean squares; both about 9% of that gap). Those of charged added O, of two holes and of two trapped electrons moved by up to 0.5. At the same structures, 16 r²SCAN levels differed in VASP by 0.04 eV, and 47 formation energies by 0.08 (root mean squares; 3 and 6% of that gap). From each method's conduction edge, 27 two-electron levels of added O, and of N, F or Cl in an O's place, lay on average 0.60 eV higher in r²SCAN than in the RPA with G₀W₀'s edge, and 0.42 higher in HSE06 (20 and 14% of G₀W₀'s gap). DD-PBE0's and HISS's differed from the RPA's by 2 and 4% of it (root mean squares). No energy or level of this defect in an amorphous film was compared with a measurement, so those and their trends with composition are unchecked. We found no sound measured energy of a peroxide of In, Ga or Zn. In crystals, the enthalpies of making Li₂O₂, SrO₂ and BaO₂ from their metals' oxides and O₂ were compared with measured ones, at 298 K and with r²SCAN's harmonic modes. HSE06's were too high by 0.29 eV for each added O (a root mean square; 49% of their size), which misses our bar of 0.2 eV, DD-PBE0's by 49%, HISS's by 41% and r²SCAN's by 27%. HSE06's changes between metals were off by 17% of the measured changes, within our bar of 50%. HSE06's gap of amorphous InGaZnO₄ is 21% under measured ones, and DD-PBE0's and HISS's are 8 to 9% over."], "members": [{"member": "In:Ga:Zn = 3:1:0, cooled at 10 K/ps", "note": "Over 7 of 8 sites, with a standard error of about 0.09. Hops were searched at 8 sites, which lets a form settle lower.", "r²SCAN": 0.68, "HSE06": 0.8, "DD-PBE0": 0.13, "HISS": -0.26, "HSE06, relaxed": 0.71}, {"member": "In:Ga:Zn = 3:1:1, cooled at 10 K/ps", "note": "Over 8 of 8 sites, with a standard error of about 0.12. Hops were searched at 8 sites, which lets a form settle lower.", "r²SCAN": 0.39, "HSE06": 0.54, "DD-PBE0": -0.16, "HISS": -0.42, "HSE06, relaxed": 0.46}, {"member": "In:Ga:Zn = 3:1:2, cooled at 10 K/ps", "note": "Over 7 of 7 sites, with a standard error of about 0.14. Hops were searched at 6 sites, which lets a form settle lower.", "r²SCAN": 0.29, "HSE06": 0.38, "DD-PBE0": -0.32, "HISS": -0.63, "HSE06, relaxed": 0.29}], "agreement": {"margin": 0.2, "all methods": {"on_each_member's_sign": {"agree": 0, "disagree": 3}, "on_each_pair's_order": {"agree": 1, "disagree": 0, "too_close_to_tell": 2}}, "HSE06 against r²SCAN": {"on_each_member's_sign": {"agree": 3, "disagree": 0}, "on_each_pair's_order": {"agree": 2, "disagree": 0, "too_close_to_tell": 1}, "mean_difference": 0.12, "mean_absolute_difference_as_percent_of_the_mean_size": 26.5, "mean_absolute_difference_in_changes_between_members_as_percent_of_their_mean_size": 15.4}, "DD-PBE0 against r²SCAN": {"on_each_member's_sign": {"agree": 0, "disagree": 1, "too_close_to_tell": 2}, "on_each_pair's_order": {"agree": 2, "disagree": 0, "too_close_to_tell": 1}, "mean_difference": -0.57, "mean_absolute_difference_as_percent_of_the_mean_size": 125.7, "mean_absolute_difference_in_changes_between_members_as_percent_of_their_mean_size": 15.4}, "HISS against r²SCAN": {"on_each_member's_sign": {"agree": 0, "disagree": 3}, "on_each_pair's_order": {"agree": 1, "disagree": 0, "too_close_to_tell": 2}, "mean_difference": -0.89, "mean_absolute_difference_as_percent_of_the_mean_size": 196.3, "mean_absolute_difference_in_changes_between_members_as_percent_of_their_mean_size": 33.3}, "HSE06, relaxed against r²SCAN": {"on_each_member's_sign": {"agree": 3, "disagree": 0}, "on_each_pair's_order": {"agree": 2, "disagree": 0, "too_close_to_tell": 1}, "mean_difference": 0.0333, "mean_absolute_difference_as_percent_of_the_mean_size": 7.4, "mean_absolute_difference_in_changes_between_members_as_percent_of_their_mean_size": 17.9}}}]}